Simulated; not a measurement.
{"fragment": "CH3NHCHCH", "formula": "C3H6N", "face": "CoSi(100)", "about": "Part of a network of reactions for the thermal atomic layer deposition of CoSi on itself. The slab was cut from the crystal at rev-vdW-DF2's lattice (a = 4.419 Å), and is 7.5 Å thick, with its lowest 50% of atoms held and Co and Si outermost. In rev-vdW-DF2 it had the lowest surface energy, by only 1 to 3%, of 29 endings of 6 low-index faces that aren't polar, each in its smallest cell, at chemical potentials midway between those of the film's equilibria with its two neighbouring solids. In rev-vdW-DF2's tests of this slab with Cl, CO and an adatom, a finer k-mesh than the energies' moved an energy of adsorption by up to 0.008 eV (0.5%), a wider cell (where the site was the same) by 0.005 eV (0.3%), and more held layers by 0.01 eV (0.7%), where the percentages are of those energies' mean size. The clean slab has no moment in rev-vdW-DF2, but r²SCAN+rVV10 has a magnetic state that is 20 meV an atom lower, which isn't used.", "method": "Plane-wave PAW DFT. rev-vdW-DF2 made the structures and vibrations, from starts that learned potentials proposed, and r²SCAN+rVV10, optB88-vdW and RPBE are single points on those structures. optB88-vdW is close kin to rev-vdW-DF2, so their agreement shows little, and RPBE has no dispersion, so it binds large fragments too weakly. A star marks what is adsorbed. Each fragment is alone in its cell on a clean face, where a film that grows is crowded and rough. Energies are electronic, with no zero-point energy unless they say so. The slab is Co48Si48, with its lowest 48 atoms held, in a cell of 1.17 nm² by 25 Å, with a dipole correction. Its k-mesh is 2×2 shifted for structures and 3×3 for energies, which are extrapolated from a Gaussian smearing of 0.2 eV. Each energy had a search for lower electronic states. rev-vdW-DF2's also tested for a magnet, and the other methods have spin only where it found one. Free molecules and solids were relaxed in rev-vdW-DF2 too, in cells and meshes of their own, and each method has one cutoff for them and the slab. Atoms count as bonded within 1.22 times the sum of their covalent radii plus 0.1 Å, and hollows of different stacking aren't told apart. Wavenumbers are with the slab held still, so by the reduced mass the stretch of a bond to one of its atoms is too low, by up to about half where that atom is much the lighter.", "search": "The learned potential PET-MAD relaxed 112 starts, which were made by docking it at random sites. It then tried 64 changes to the lowest. Another learned potential relaxed 144 more starts. DFT relaxed 5 of the proposed structures.", "known_errors": ["Against 9 binding energies of H, O and small molecules on Ru, Rh and Ir, derived from measurements, the mean absolute error was 0.33 eV (29% of the mean size) in rev-vdW-DF2, 0.49 (43%) in r²SCAN+rVV10, 0.33 (29%) in optB88-vdW and 0.29 (25%) in RPBE. In rev-vdW-DF2, all of them were too strong. RPBE's error is mostly that of NH₃ and two alkanes, which it binds too weakly or not at all. In rev-vdW-DF2, 7 differences between them of over 0.2 eV (0.61 on average) were 25% off, and 100% had the right sign. So rev-vdW-DF2 missed our pass mark (0.2 eV and 25%, with differences under 50% off and 85% right in sign). Trends between faces are barely tested. No measured case had a halogen, a precursor or a large ligand, or was on Mo or a compound.", "A random 75 early fragments were searched again, about three times as hard and from another seed. In rev-vdW-DF2 that found a state over 0.1 eV lower (3% of a mean formation energy) in 6 of them, by at most 0.8 eV. The larger ones among them had had about 50 to 65 starts on PET-MAD, where later ones have 112."], "formation_energy_eV": {"reaction": "3 CH4(g) + NH3(g) → CH3NHCHCH* + 4.5 H2(g)", "rev-vdW-DF2": 2.56, "r²SCAN+rVV10": 2.88, "optB88-vdW": 2.52, "RPBE": 3.79, "range": "1.27 eV, 43% of their mean size (0.36 eV without RPBE)", "signs": "agree"}, "in_rev-vdW-DF2": {"bonded": "C to 1 Co and 1 Si; C to 1 Co", "bonds_to_the_slab_Å": {"C1–Si(s)": [1.87], "C1–Co(s)": [2.1], "C3–Co(s)": [2.27]}, "own_bonds_Å": {"C1–C3": 1.4, "C3–N5": 1.37, "N5–C7": 1.45}, "bader_charge_e": -0.65, "bader_charges_e": {"C1": -0.8, "C3": 0.36, "N5": -1.06, "C7": 0.35}, "work_function_eV": {"clean": 4.79, "with_it": 4.16}, "d_band_centre_of_the_bonded_atoms_when_clean_eV": -1.05, "largest_move_of_a_slab_atom_Å": 0.14, "wavenumbers_cm-1": "45 66 131 161 175 261 313 384 432 615 694 793 881 976 1088 1102 1157 1210 1278 1378 1414 1431 1452 1530 2893 2989 2997 3033 3036 3447", "poses_and_their_eV_above_it_on_the_structures_mesh": [["C to 1 Co and 1 Si; C to 1 Co", 0.0], ["C to 1 Co and 1 Si; C to 1 Co", 0.06], ["C to 1 Si; N to 1 Co", 0.08], ["C to 2 Co and 1 Si; H to 1 Co; C to 1 Co; N to 1 Co", 0.27]], "structure_Å": "C1 0.00 0.00 1.58; H2 -0.92 -0.43 2.00; C3 0.49 1.18 2.16; H4 1.52 1.50 1.98; N5 -0.12 1.84 3.20; H6 -1.10 1.58 3.34; C7 0.19 3.23 3.46; H8 -0.13 3.50 4.47; H9 1.28 3.38 3.39; H10 -0.29 3.91 2.73; Si(s) 0.84 -0.83 0.12; Co(s) -0.25 1.40 0.03"}, "run_times": ["a search for a fragment's poses with the learned potential PET-MAD (106 atoms): 789 s on 16 vCPUs (Intel Xeon).", "relaxations with a learned potential, and not DFT (106 atoms): 24 s on one shared H100.", "rev-vdW-DF2 relaxation of a slab, 6 runs (96 to 106 atoms): 26 to 223 s each on 16 vCPUs (AMD EPYC).", "rev-vdW-DF2 single point on a slab, with a search for lower electronic states, 3 runs (96 to 106 atoms): 18 to 719 s each on 16 vCPUs (AMD EPYC).", "r²SCAN+rVV10 single point on a slab, with a search for lower electronic states, 2 runs (96 to 106 atoms): 173 to 204 s each on 16 vCPUs (AMD EPYC).", "optB88-vdW single point on a slab, with a search for lower electronic states, 2 runs (96 to 106 atoms): 42 to 82 s each on 16 vCPUs (AMD EPYC).", "RPBE single point on a slab, with a search for lower electronic states, 2 runs (96 to 106 atoms): 36 to 77 s each on 16 vCPUs (AMD EPYC).", "rev-vdW-DF2 force constants of an adsorbate by finite differences in the DFT code, 2 runs (106 atoms): 688 to 775 s each on 16 vCPUs (AMD EPYC)."]}